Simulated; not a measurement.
{"formula": "Fe2AlGe", "space_group": "P4/mmm", "property": "electric field gradients and quadrupole couplings", "method": {"name": "r²SCAN", "program": "dft", "known_error": "In our tests on 74 crystals, none a known magnet or with a U, 83 quadrupole couplings lay typically 10% from the measured ones, but small ones can be far off, and in four salts with nearly degenerate d orbitals Fe's Mössbauer splittings were mostly 1.6 to 3 times too large."}, "notes": ["The gradients are for atoms at rest. Vzz is the tensor's principal value of largest size. A coupling is the size of eQVzz/h, for the isotope's tabulated quadrupole moment Q (Stone, IAEA, INDC(NDS)-0833, 2021).", "The gradients are those of the magnetic state, whose order, uneven filling of the orbitals or slight distortion can give a site a gradient or an asymmetry that the structure's symmetry forbids. Where it makes a site's atoms differ, the largest is given. An NQR line leaves out the hyperfine field of that order, which would split it.", "The remaining notes are on the crystal's structure and ground state.", "r²SCAN puts the magnetic metals Cr, Fe and Co too low in energy beside many of their compounds, so one that has been made can seem unstable, most of all where that element is among its competing phases.", "r²SCAN can give a metal moments that are too large, or that the real one lacks, and can choose the wrong order."], "caution": "Some of these results are doubtful; see the notes after them.", "values": {"sites": {"Fe": {"Vzz_1e21_V_per_m2": -3.84, "asymmetry": 0.06}, "Al": {"Vzz_1e21_V_per_m2": 0.75, "asymmetry": 0.26, "Vzz_axis": "along c", "isotope": "27Al", "quadrupole_coupling_size_MHz": 2.67, "highest_NQR_line_MHz": 0.791}, "Ge": {"Vzz_1e21_V_per_m2": 2.29, "asymmetry": 0.54, "isotope": "73Ge", "quadrupole_coupling_size_MHz": 10.9, "highest_NQR_line_MHz": 1.77}}}, "structure": {"cell": {"a": 2.906, "c": 5.817}, "sites": [["Fe", "2g", 0, 0, 0.2598], ["Al", "1c", 0.5, 0.5, 0], ["Ge", "1d", 0.5, 0.5, 0.5]], "relaxed_in": "r²SCAN", "starting_structure": "a calculated one from the Alexandria database"}, "ground_state": {"method": "r²SCAN", "program": "dft", "energy_above_hull_meV_per_atom": 191, "magnetic_order": "antiferromagnetic"}, "notes_on_the_results": {"notes": ["By Löwdin's projections, Al's p orbital along the axis of Vzz holds 0.78 electrons, and the two across it 0.83 each on average. These counts move charge from anions to cations, so they compare only between sites with like neighbours, and to about 0.03 electron. In our tests an imbalance of under 0.2 electron followed the gradient poorly.", "At Fe and Ge, a coarser mesh of k-points may change the gradient by up to a quarter, or by 0.04 × 10²¹ V/m² where it is small.", "The remaining notes are on the crystal's structure and ground state.", "In its magnetic order, a distortion strains the crystal by up to 1.3%, which is averaged out in the structure that is given."]}, "run_times": {"this_property": ["r²SCAN single point with electric field gradients, 2 runs (8 atoms, spin-polarised): 62 s (1,944 k-points) and 1.9 min (3,800 k-points) on 16 vCPUs (AMD EPYC).", "r²SCAN single point (8 atoms, 2,304 k-points, spin-polarised): 1.7 min on 16 vCPUs (AMD EPYC).", "Together these used 75 vCPU-minutes."]}}